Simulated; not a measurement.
{"formula": "BeCrSnF6", "space_group": "P1", "property": "orbital make-up of the electronic states", "method": {"name": "r²SCAN+U+rVV10 (U = 1 eV on Cr), with Löwdin's projections of the states", "program": "our DFT code", "known_error": "In our tests on eleven compounds of Cr to Ni, VASP's U, which acts on other orbitals than our DFT code's, gave the d states 1 to 9 points more of the valence edge, in one made the lowest empty state another band's, and moved the d states' centre up by up to 0.4 eV and the anion's p down by up to 0.6 in the five where those were compared, while another choice of orbitals often changes a share by 10 to 60% of itself."}, "notes": ["Our DFT code projects the states on free atoms' orbitals, made orthogonal by Löwdin's method, and our own script averages over energy, so counts and shares are approximate.", "A shell's centre is the mean energy of the middle 80% of its filled states, over all its element's atoms, and its marks are the means around their 10% and 90% points. Its count includes its share of the bonds, so a formally empty shell has one too.", "What a shell has below the lowest energy that is counted, as in the 2s bands of N, O and F, is left out, so its count can be short.", "Energies are from the valence-band top, and states are counted down to −12 eV, or −17 for Sn 5s. A shell may have gaps between its marks, so its centre is a mean and needn't be a level. Weight in a distant band can pull a mark far out, and the centre too.", "The U lowers the filled states of the shell that it acts on and raises the empty ones, so these figures depend on its size.", "The shares of the highest filled and the lowest empty state are means over any states that are degenerate with them. Those within 0.3 eV can differ, since a flatter band nearby can outweigh that state.", "The rest of the states lies in shells that aren't named, such as most elements' outer s, or in no orbital, as between the atoms. Most metals' empty p shells aren't projected on, so their neighbours' counts and shares take in part of that weight.", "These states are calculated without spin–orbit coupling, which would split Sn 5p.", "The remaining notes are on the crystal's structure and ground state.", "In our tests on five chlorides and bromides, the gap in r²SCAN with a U was up to 1.5 eV too narrow. We have tested no fluoride, whose gap may be several eV too narrow.", "r²SCAN+U+rVV10 can choose the wrong magnetic order, or give one to a crystal that really has none."], "caution": "The crystal's structure or ground state is in some doubt; see the notes after the results.", "values": {"filled_shells": {"Cr 3d": {"electrons_per_atom": 4.3, "centre_eV": -1.41, "lower_mark_eV": -6.2, "upper_mark_eV": -0.1}, "Sn 5s": {"electrons_per_atom": 1.7, "centre_eV": -4.58, "lower_mark_eV": -9.0, "upper_mark_eV": -2.1}, "Sn 5p": {"electrons_per_atom": 0.8, "centre_eV": -5.43, "lower_mark_eV": -7.6, "upper_mark_eV": -2.1}, "F 2p": {"electrons_per_atom": 5.6, "centre_eV": -5.94, "lower_mark_eV": -7.8, "upper_mark_eV": -4.7}}, "shares_within_0.3_eV_of_the_valence_band_top_percent": {"Cr 3d": 82, "F 2p": 10, "Sn 5s": 1, "Sn 5p": 1, "the rest": 7}, "shares_within_0.3_eV_of_the_conduction_band_bottom_percent": {"Cr 3d": 70, "Sn 5p": 11, "F 2p": 10, "the rest": 9}, "shares_of_the_highest_filled_state_percent": {"Cr 3d": 79, "F 2p": 10, "Sn 5s": 4, "Sn 5p": 1, "the rest": 7}, "shares_of_the_lowest_empty_state_percent": {"Cr 3d": 44, "Sn 5p": 35, "F 2p": 7, "the rest": 14}, "other_spins_edge_below_the_valence_band_top_eV": 1.95, "other_spins_edge_above_the_conduction_band_bottom_eV": 0.39, "top_and_bottom_have_opposite_spins": false}, "structure": {"cell": {"a": 4.971, "b": 4.942, "c": 5.465, "alpha": 82.85, "beta": 67.17, "gamma": 85.8}, "sites": [["Be", "1a", 0, 0, 0], ["Cr", "1a", 0.4055, 0.1358, 0.3476], ["Sn", "1a", 0.7398, 0.5898, 0.6833], ["F", "1a", 0.1112, 0.8656, 0.7391], ["F", "1a", 0.1453, 0.464, 0.4121], ["F", "1a", 0.2341, 0.0129, 0.1134], ["F", "1a", 0.6107, 0.2357, 0.5644], ["F", "1a", 0.7269, 0.8463, 0.2159], ["F", "1a", 0.8749, 0.2945, 0.9531]], "relaxed_in": "r²SCAN+U+rVV10 (U = 1 eV on Cr)", "starting_structure": "a calculated one from the Alexandria database"}, "ground_state": {"method": "r²SCAN+U+rVV10", "program": "our DFT code", "energy_above_hull_meV_per_atom": 83, "magnetic_order": "ferromagnetic", "kind_of_order_is_decided_in_this_method": false}, "notes_on_the_results": {"notes": ["The remaining notes are on the crystal's structure and ground state.", "The magnetic order is undecided, since the lowest states are too close to rank with confidence.", "The gap depends on the order: in r²SCAN+U+rVV10 and on the same k-points, another state, with opposed spins and no net moment, has a gap that is 0.07 eV wider.", "The electrons with a U may settle in several states, and this is the lowest that a search found in this cell."]}, "run_times": {"this_property": ["Our DFT code, r²SCAN+U+rVV10 single point with density of states (9 atoms, 150 k-points, 1,584-point k-mesh for the density of states, spin-polarised): 2.1 min on 16 vCPUs (Intel Xeon)."]}}